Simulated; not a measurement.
{"material": "amorphous SiO₂/largely crystalline HfO₂ with an oxide layer of 50% Al and 50% Dy", "family": "dipole layers between amorphous silica and largely crystalline hafnia", "design": {"dopant": "Al", "codopant": "Dy", "share": 50}, "added_cations_1e14_per_cm2": {"Al": 3.63, "Dy": 3.63}, "method": "Learned potentials made this structure. NEP89 quenched the two films, and PET-MAD relaxed them, and then, with every mass set to 25 u, melted the middle of the stack at 5000 K, held it at 3200 K for 4.5 ps, cooled it to 1400 K in 9 ps and then to 100 K, and relaxed it. r²SCAN in our DFT code at 500 eV (PAW, Γ point, dipole correction) then relaxed it for up to 12 steps, towards 0.12 eV/Å. Atoms tagged 0 stayed where the potentials put them, and those tagged 2 moved as one body. The undoped stacks' and crystalline oxides' values were calculated beforehand in our DFT code, with the same PAW files. A threshold shift is the vacuum step of a blank, which is the same stack with a layer of HfO₂, less this stack's. The learned potential is poor for open 4f shells, so it melted Y in place of Dy, and only the DFT relaxation tells the two apart. There Dy is trivalent, with its 4f electrons held in the core, so their levels are left out of the gap.", "check_against_measurements": "This method missed its check: for six elements, differences between mean shifts were 0.32 V off, where 0.25 was allowed and predicting no change gives 0.44. That supports a large change's direction, and not its size. The other quantities are unchecked. Measured with Al alone, in other stacks: +40 mV for each 10¹⁴/cm² (Suarez-Segovia et al., IEEE Electron Device Letters), and +0.12 V for 0.56 nm of its oxide (Zheng et al., IEEE Transactions on Electron Devices, 2022). Measured with Dy alone, in other stacks: about −0.25 V from a 1 nm cap, of which an unknown share reached the interface (Van Elshocht et al., Journal of Vacuum Science and Technology B 27, 209, 2009).", "limits": "There is no silicon channel, gate metal or fixed charge, and the layer was put at the interface by hand. The potentials have no explicit long-range electrostatics. PET-MAD's energies favour large dipoles more than r²SCAN's do, so it probably exaggerates differences between layers. The slab's free faces can set its gap. The melt's height is fixed by an assumed volume for each oxide, which the added thickness mostly repeats.", "note": "This is one small glass. Its step scatters from glass to glass by 0.6 to 1.2 V, depending on the layer, so only the mean of many is a prediction. A state's shares are as our DFT code divides it among the atoms, and another division would give other shares.", "caution": "Some of these results are doubtful; see the notes after them.", "zero_of_the_shifts": "The blank only adds HfO₂ to HfO₂, which should shift nothing, yet its vacuum step lies 0.26 ± 0.05 V from that of the stack with no layer, for an unknown cause. So the zero of these shifts is unsure by about that much, and those from the blank were mostly more negative than the measured ones. This layer's mean shift is negative from the blank and positive from the stack with no layer, so the calculation doesn't show which way it moves a threshold.", "threshold_shift_of_all_cells_V": {"mean": -0.203, "standard_error": 0.077, "cells": 127, "mean_from_the_stack_with_no_layer": 0.067}, "r2SCAN": {"vacuum_step_hafnia_less_silica_eV": -2.254, "slab_gap_eV": 3.297, "highest_filled_state_shares": {"O": 0.95, "Si": 0.03, "Hf": 0.0, "Al": 0.0, "Dy": 0.02}, "lowest_empty_state_shares": {"O": 0.41, "Si": 0.0, "Hf": 0.59, "Al": 0.0, "Dy": 0.0}, "threshold_shift_V": 0.665, "largest_force_left_eV_per_angstrom": 0.116, "dopants": {"Al": {"effective_coordination_number": 3.95, "oxygen_bond_angstrom": 1.767, "share_of_its_oxygens_on_Si": 0.57, "share_of_its_oxygens_on_Hf": 0.43}, "Dy": {"effective_coordination_number": 4.42, "oxygen_bond_angstrom": 2.244, "share_of_its_oxygens_on_Si": 0.6, "share_of_its_oxygens_on_Hf": 0.55}}, "Si_O_Si_bridges": 37, "oxygens_on_one_Si": 22, "O_O_bonds": 0}, "structure_from_the_learned_potentials": {"cell_angstrom": [10.5, 10.5, 29.0], "elements": "O Si O O Si O O O O O O O Si Si O O Si Si O O Si O O O O O O Si Si O Si Si O Si Si Si O Si O O O Si Si O O O O O Si Si O O Si Si O O O O O O Si O O O O Si O O O O Si O O O O Hf O O Hf O O O O O O O Hf O O O O O O Hf O O O O Hf O O O Hf Hf O O Hf Hf O O O O O O O O Hf O Hf O Hf Hf O Hf O Hf O Hf O Hf Hf O Hf O O Hf O Hf Hf O O Hf O Hf O O O O O O O Al Dy Al O Dy O O Dy Dy O Al O Al", "tags": "11101010001001110000010010011111101100010101111100010010000101001011001012222211221111222121212211221211112221111112122212222121211121212221121111111111111111111111", "positions_angstrom": [[4.725, 5.502, 10.218], [8.325, 6.235, 13.206], [9.734, 0.393, 11.862], [10.174, 3.996, 5.33], [7.993, 2.604, 15.7], [6.128, 1.006, 5.808], [5.546, 1.368, 10.274], [4.032, 7.667, 8.432], [0.287, 7.834, 7.646], [8.171, 8.088, 7.996], [5.111, 2.893, 12.384], [9.475, 1.37, 5.722], [5.433, 10.312, 6.703], [3.593, 4.542, 9.633], [9.614, 8.504, 10.006], [1.013, 8.698, 12.71], [9.619, 8.668, 8.396], [2.504, 10.096, 6.964], [2.319, 4.42, 5.709], [2.261, 8.677, 6.162], [0.765, 8.012, 6.102], [7.192, 7.185, 10.163], [1.303, 0.606, 6.591], [10.314, 9.224, 5.491], [7.539, 9.565, 11.265], [5.412, 8.695, 6.385], [7.575, 3.194, 5.632], [1.702, 7.458, 11.936], [4.234, 2.213, 16.675], [3.638, 3.033, 10.15], [6.127, 7.267, 14.894], [8.274, 0.522, 11.182], [10.192, 4.262, 9.976], [4.936, 7.294, 7.128], [4.365, 2.085, 11.192], [0.871, 4.754, 11.016], [6.409, 2.52, 7.935], [6.594, 1.3, 8.996], [6.242, 6.45, 7.575], [2.146, 5.058, 10.123], [8.523, 5.543, 8.554], [8.304, 8.178, 10.92], [10.264, 0.127, 6.375], [8.07, 1.078, 9.65], [0.941, 3.467, 12.071], [3.049, 6.861, 12.682], [7.232, 8.163, 15.746], [4.801, 0.774, 16.296], [9.132, 2.937, 6.039], [0.816, 5.0, 5.963], [6.099, 10.469, 8.185], [2.056, 7.897, 10.369], [6.217, 2.586, 6.31], [9.75, 4.507, 8.428], [8.784, 7.472, 12.26], [9.269, 3.171, 7.643], [0.504, 5.069, 7.561], [4.152, 6.164, 6.251], [0.719, 6.55, 5.398], [4.38, 8.905, 10.618], [3.755, 4.588, 6.482], [3.133, 1.352, 11.98], [2.544, 9.824, 8.556], [3.454, 4.271, 8.045], [9.024, 6.337, 14.654], [7.463, 6.754, 8.568], [6.084, 0.422, 13.783], [7.683, 1.753, 12.062], [3.888, 0.28, 6.562], [4.923, 3.544, 5.983], [3.241, 8.648, 9.519], [9.679, 10.195, 7.838], [9.221, 6.085, 17.734], [2.83, 2.427, 21.65], [0.105, 2.419, 21.844], [4.234, 7.668, 22.14], [2.863, 0.67, 23.6], [8.114, 0.671, 23.601], [5.852, 2.498, 19.767], [0.655, 6.147, 11.832], [0.098, 5.915, 21.849], [8.108, 4.17, 23.615], [7.466, 3.543, 16.878], [9.56, 4.39, 19.918], [3.327, 9.268, 17.846], [2.245, 3.141, 14.472], [9.481, 4.166, 22.14], [2.858, 4.167, 23.61], [0.424, 0.664, 23.659], [6.48, 6.156, 18.388], [2.822, 5.913, 21.652], [1.452, 6.527, 18.849], [8.072, 5.913, 21.654], [8.08, 5.915, 19.461], [8.081, 2.429, 21.654], [0.105, 9.414, 21.841], [4.569, 3.472, 15.718], [4.119, 7.507, 20.025], [1.572, 2.418, 23.232], [8.111, 7.666, 23.605], [3.826, 5.351, 17.563], [5.67, 7.673, 23.67], [5.779, 4.75, 17.211], [8.873, 2.495, 19.254], [6.678, 6.708, 13.422], [10.19, 2.871, 17.826], [4.234, 4.17, 22.139], [6.823, 2.421, 23.237], [5.351, 9.418, 21.848], [5.026, 2.783, 17.995], [1.519, 0.642, 19.377], [5.046, 8.448, 14.676], [9.092, 9.368, 17.546], [1.816, 4.007, 19.368], [7.89, 0.962, 16.06], [0.42, 7.667, 23.664], [3.158, 5.744, 19.42], [5.674, 0.67, 23.662], [9.486, 7.664, 22.137], [5.667, 4.17, 23.668], [8.148, 9.624, 19.387], [4.24, 0.672, 22.136], [2.859, 7.666, 23.607], [6.818, 5.919, 23.24], [5.356, 2.422, 21.847], [6.051, 10.045, 15.41], [5.348, 5.921, 21.853], [4.457, 9.347, 19.335], [2.829, 9.417, 21.651], [0.408, 4.923, 18.192], [0.937, 2.44, 15.935], [7.223, 1.236, 19.072], [1.571, 9.414, 23.232], [7.249, 2.929, 14.326], [8.081, 9.417, 21.652], [9.319, 7.528, 16.189], [0.417, 4.165, 23.666], [9.491, 0.666, 22.134], [6.821, 9.418, 23.234], [4.337, 0.899, 19.972], [9.41, 0.668, 20.012], [1.567, 5.914, 23.236], [8.861, 7.761, 19.942], [2.591, 2.146, 19.438], [5.516, 5.944, 15.594], [7.191, 3.895, 19.505], [8.526, 4.805, 12.56], [6.317, 9.225, 18.799], [9.557, 2.817, 15.204], [9.527, 9.534, 14.672], [0.763, 1.193, 13.787], [1.979, 2.209, 12.949], [1.22, 9.401, 17.911], [0.071, 10.05, 13.266], [2.692, 2.126, 17.227], [4.942, 7.103, 11.587], [4.327, 4.016, 20.092], [1.252, 4.508, 16.426], [9.367, 2.9, 12.919], [3.081, 5.036, 15.333], [0.658, 7.882, 16.439], [6.335, 2.022, 13.167], [0.471, 0.562, 16.556], [9.386, 10.474, 16.121]]}, "structure_after_r2SCAN": {"cell_angstrom": [10.5, 10.5, 29.0], "elements": "O Si O O Si O O O O O O O Si Si O O Si Si O O Si O O O O O O Si Si O Si Si O Si Si Si O Si O O O Si Si O O O O O Si Si O O Si Si O O O O O O Si O O O O Si O O O O Si O O O O Hf O O Hf O O O O O O O Hf O O O O O O Hf O O O O Hf O O O Hf Hf O O Hf Hf O O O O O O O O Hf O Hf O Hf Hf O Hf O Hf O Hf O Hf Hf O Hf O O Hf O Hf Hf O O Hf O Hf O O O O O O O Al Dy Al O Dy O O Dy Dy O Al O Al", "tags": "11101010001001110000010010011111101100010101111100010010000101001011001012222211221111222121212211221211112221111112122212222121211121212221121111111111111111111111", "positions_angstrom": [[4.753, 5.521, 10.209], [8.441, 6.238, 13.071], [9.796, 0.412, 11.782], [10.174, 3.996, 5.33], [8.136, 2.699, 15.53], [6.128, 1.006, 5.808], [5.577, 1.389, 10.273], [4.032, 7.667, 8.432], [0.287, 7.834, 7.646], [8.171, 8.088, 7.996], [5.157, 2.98, 12.312], [9.475, 1.37, 5.722], [5.433, 10.312, 6.703], [3.615, 4.569, 9.616], [9.646, 8.534, 9.997], [1.126, 8.702, 12.705], [9.619, 8.668, 8.396], [2.504, 10.096, 6.964], [2.319, 4.42, 5.709], [2.261, 8.677, 6.162], [0.765, 8.012, 6.102], [7.213, 7.209, 10.168], [1.303, 0.606, 6.591], [10.314, 9.224, 5.491], [7.58, 9.599, 11.266], [5.412, 8.695, 6.385], [7.575, 3.194, 5.632], [1.777, 7.43, 11.959], [4.395, 2.345, 16.401], [3.624, 3.065, 10.162], [6.26, 7.371, 14.666], [8.332, 0.544, 11.109], [10.215, 4.278, 9.97], [4.936, 7.294, 7.128], [4.406, 2.116, 11.162], [0.92, 4.781, 10.965], [6.409, 2.52, 7.935], [6.594, 1.3, 8.996], [6.242, 6.45, 7.575], [2.176, 5.129, 10.073], [8.523, 5.543, 8.554], [8.334, 8.213, 10.898], [10.264, 0.127, 6.375], [8.092, 1.043, 9.573], [1.044, 3.469, 11.966], [3.098, 6.778, 12.748], [7.354, 8.242, 15.536], [4.953, 0.9, 16.032], [9.132, 2.937, 6.039], [0.816, 5.0, 5.963], [6.099, 10.469, 8.185], [2.155, 7.869, 10.408], [6.217, 2.586, 6.31], [9.75, 4.507, 8.428], [8.912, 7.521, 12.202], [9.269, 3.171, 7.643], [0.504, 5.069, 7.561], [4.152, 6.164, 6.251], [0.719, 6.55, 5.398], [4.429, 8.945, 10.59], [3.755, 4.588, 6.482], [3.235, 1.317, 11.952], [2.544, 9.824, 8.556], [3.454, 4.271, 8.045], [9.12, 6.342, 14.528], [7.463, 6.754, 8.568], [6.251, 0.512, 13.566], [7.782, 1.849, 11.908], [3.888, 0.28, 6.562], [4.923, 3.544, 5.983], [3.275, 8.666, 9.508], [9.679, 10.195, 7.838], [9.44, 6.202, 17.516], [3.128, 2.549, 21.394], [0.402, 2.54, 21.588], [4.532, 7.79, 21.884], [3.16, 0.792, 23.345], [8.411, 0.792, 23.345], [6.079, 2.624, 19.48], [0.712, 6.144, 11.838], [0.396, 6.037, 21.593], [8.406, 4.291, 23.359], [7.624, 3.656, 16.697], [9.817, 4.517, 19.687], [3.562, 9.334, 17.562], [2.374, 3.207, 14.301], [9.778, 4.287, 21.884], [3.156, 4.289, 23.354], [0.721, 0.785, 23.403], [6.681, 6.237, 18.142], [3.119, 6.034, 21.397], [1.679, 6.672, 18.628], [8.369, 6.035, 21.398], [8.295, 6.021, 19.204], [8.378, 2.551, 21.398], [0.402, 9.535, 21.585], [4.717, 3.605, 15.451], [4.377, 7.627, 19.778], [1.869, 2.54, 22.976], [8.408, 7.788, 23.349], [3.989, 5.46, 17.321], [5.967, 7.795, 23.414], [5.914, 4.885, 16.942], [9.116, 2.608, 19.064], [6.799, 6.72, 13.236], [10.422, 2.988, 17.629], [4.532, 4.291, 21.883], [7.12, 2.543, 22.981], [5.648, 9.54, 21.592], [5.196, 2.892, 17.733], [1.829, 0.726, 19.134], [5.203, 8.55, 14.366], [9.266, 9.439, 17.339], [2.061, 4.135, 19.137], [8.032, 1.055, 15.875], [0.717, 7.788, 23.409], [3.384, 5.874, 19.179], [5.972, 0.791, 23.406], [9.784, 7.786, 21.881], [5.964, 4.291, 23.412], [8.364, 9.737, 19.164], [4.537, 0.793, 21.88], [3.156, 7.788, 23.351], [7.116, 6.04, 22.984], [5.653, 2.544, 21.591], [6.188, 10.136, 15.179], [5.645, 6.043, 21.598], [4.646, 9.471, 19.08], [3.126, 9.538, 21.396], [0.637, 5.07, 17.975], [1.085, 2.546, 15.777], [7.472, 1.353, 18.854], [1.868, 9.535, 22.976], [7.381, 3.021, 14.165], [8.378, 9.538, 21.396], [9.496, 7.654, 15.946], [0.714, 4.287, 23.41], [9.788, 0.787, 21.878], [7.118, 9.54, 22.978], [4.593, 1.018, 19.724], [9.673, 0.767, 19.763], [1.864, 6.035, 22.98], [9.08, 7.87, 19.704], [2.847, 2.268, 19.18], [5.595, 6.078, 15.36], [7.444, 4.001, 19.327], [8.656, 4.827, 12.404], [6.519, 9.369, 18.587], [9.694, 2.9, 15.039], [9.635, 9.572, 14.55], [0.851, 1.229, 13.663], [2.07, 2.231, 12.837], [1.444, 9.47, 17.642], [0.18, 10.088, 13.15], [2.87, 2.24, 16.989], [4.982, 7.143, 11.552], [4.595, 4.157, 19.836], [1.429, 4.639, 16.203], [9.484, 2.914, 12.772], [3.201, 5.171, 15.01], [0.846, 7.96, 16.188], [6.447, 2.141, 13.012], [0.617, 0.65, 16.392], [9.53, 10.58, 15.958]]}, "notes_on_the_results": {"known_limit": "Where our DFT code holds a lanthanide's 4f shell in the core, it uses pslibrary's PAW files with an added f projector. That projector was set by agreement with VASP, so a repeat in VASP isn't wholly independent. "}, "run_times": ["melt and quench of 2 cells with the learned potential PET-MAD, 64 runs (164 atoms): 2,225 to 6,183 s each on 4 vCPUs (AMD EPYC, Intel Xeon).", "r²SCAN relaxation in our DFT code, 128 runs (164 atoms): 113 to 864 s each on 16 vCPUs (AMD EPYC, Intel Xeon).", "HSE06 single point in our DFT code, 4 runs (164 atoms): 510 to 821 s each on 16 vCPUs (AMD EPYC, Intel Xeon)."]}